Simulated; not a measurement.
{"formula": "CaY2Co", "space_group": "C2/m", "property": "a calculation that gave no result", "of": {"calculation": "the spins' linear response", "settings": {"transition": "Néel", "functional": "r2SCAN"}}, "method": {"name": "the spins' linear response, for the crystal as relaxed in r²SCAN", "program": "dft"}, "notes": ["The remaining notes are on the crystal's structure and ground state.", "r²SCAN puts the magnetic metals Cr, Fe and Co too low in energy beside many of their compounds, so one that has been made can seem unstable, most of all where that element is among its competing phases.", "r²SCAN can give a metal moments that are too large, or that the real one lacks, and can choose the wrong order."], "structure": {"cell": {"a": 13.849, "b": 3.628, "c": 9.269, "beta": 90.4}, "sites": [["Ca", "4i", 0.1294, 0, 0.4767], ["Y", "4i", 0.2615, 0, 0.844], ["Y", "4i", 0.476, 0, 0.1752], ["Co", "4i", 0.103, 0, 0.0321]], "relaxed_in": "r²SCAN", "starting_structure": "a calculated one from the Alexandria database"}, "ground_state": {"method": "r²SCAN", "program": "dft", "energy_above_hull_meV_per_atom": 45, "magnetic_order": "antiferromagnetic"}, "notes_on_the_results": {"notes": ["The calculation in r²SCAN gave no ordering temperature. The response couldn't be completed, as happens where a moment dies on the finer mesh or the state is unstable, so there are no values."]}, "run_times": {"this_calculation": ["r²SCAN single point (16 atoms, 36 k-points, spin-polarised, light settings): 16 s on 16 vCPUs (AMD EPYC).", "r²SCAN single point with exchange couplings, stopped by an error (16 atoms, 216 k-points, spin-polarised): 71 min on 16 vCPUs (AMD EPYC).", "Together these used 19 vCPU-hours."]}}